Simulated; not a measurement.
{"formula": "FeCoNiIr", "space_group": "Pmmm", "property": "relaxed structure and formation energy", "method": {"name": "r²SCAN", "program": "dft", "known_error": "On magnetic metals in our tests, it missed measured formation enthalpies by 0.08 eV per atom and volumes by 2% on average. Its competing phases and elements may have used any of our builds. Put on one zero, their energies agreed within 0.13 meV per atom in nine of ten, but about one magnetic run in fifty ended in another state."}, "notes": ["A learned potential took the relaxation's first steps, and DFT finished it. No distortion of lower symmetry was looked for, except any that an order of spins or orbitals brings, so the crystal may be unstable against one.", "The values with spin–orbit coupling rest on a further run, with no atom moved and the spins started along c. All the others leave it out.", "The hull is built from a list of measured and predicted phases of these elements, in the same method. Most of those were relaxed by a learned potential and then loosely by DFT, which in a few left the potential's cell as it was.", "In our tests the cohesive energies of 22 transition metals missed by 0.4 eV per atom on average, and a compound carries its elements' errors in proportion.", "The states at the Fermi level are averaged over about 0.1 eV.", "Our list of phases has no other structure of this formula, so none was compared.", "r²SCAN puts the magnetic metals Cr, Fe and Co too low in energy beside many of their compounds, so one that has been made can seem unstable, most of all where that element is among its competing phases. In our tests, the formation energies of CoSb, Co₂P, Zr₂Co, HfCo₂, FeGe, FeSi and Cr₃Si lay about 0.1 to 0.2 eV per atom above measured ones, but those of Pt's alloys with Cr or Fe (CrPt₃, FePt, FePt₃ and Fe₃Pt) lay about as far below.", "r²SCAN can give a metal moments that are too large, or that the real one lacks, and can choose the wrong order."], "structure": {"cell": {"a": 3.565, "b": 3.703, "c": 3.661}, "sites": [["Fe", "1a", 0, 0, 0], ["Co", "1f", 0.5, 0.5, 0], ["Ni", "1d", 0.5, 0, 0.5], ["Ir", "1g", 0, 0.5, 0.5]], "relaxed_in": "r²SCAN", "before_relaxation": {"source": "a calculated one from the Alexandria database", "space_group": "Pmmm", "cell": {"a": 3.636, "b": 3.637, "c": 3.656}, "sites": [["Fe", "1a", 0, 0, 0], ["Co", "1f", 0.5, 0.5, 0], ["Ni", "1d", 0.5, 0, 0.5], ["Ir", "1g", 0, 0.5, 0.5]]}}, "values": {"formation_energy_eV_per_atom": -0.078, "energy_above_hull_meV_per_atom": 45, "cohesive_energy_eV_per_atom": 5.37, "band_gap_eV": 0.0, "states_at_fermi_level_per_eV_per_atom": 0.81, "unenhanced_sommerfeld_coefficient_mJ_per_K2_per_mol_of_atoms": 1.92, "density_g_per_cm3": 12.57, "volume_Å3_per_atom": 12.08, "magnetic_order": "ferromagnetic", "kind_of_order_is_decided_in_this_method": true, "net_moment_μB_per_formula_unit": 6.27, "formation_energy_with_spin_orbit_eV_per_atom": -0.08, "band_gap_with_spin_orbit_eV": 0.0, "states_at_fermi_level_with_spin_orbit_per_eV_per_atom": 0.8, "dimensions_of_bonding": 3, "is_polar": false, "nearest_neighbours_Å": {"Co–Ir": 2.56, "Fe–Ni": 2.56}, "neighbours": {"Fe": "4 Ni at 2.56 Å, 4 Co at 2.57 Å and 4 Ir at 2.60 Å [cuboctahedron]", "Co": "4 Ir at 2.56 Å, 4 Fe at 2.57 Å and 4 Ni at 2.60 Å [cuboctahedron]", "Ni": "4 Fe at 2.56 Å, 4 Ir at 2.57 Å and 4 Co at 2.60 Å [cuboctahedron]", "Ir": "4 Co at 2.56 Å, 4 Ni at 2.57 Å and 4 Fe at 2.60 Å [cuboctahedron]"}, "shortest_distances_of_other_pairs_Å": {"Fe–Fe": 3.56, "Co–Co": 3.56, "Ni–Ni": 3.56, "Ir–Ir": 3.56}, "lowest_mixture_of_other_formulas": [{"formula": "FeCo", "space_group": "Pm-3m", "share_of_atoms": 0.286, "formation_energy_eV_per_atom": -0.219, "structure_is_from": "the Materials Project"}, {"formula": "FeIr7", "space_group": "Fm-3m", "share_of_atoms": 0.286, "formation_energy_eV_per_atom": -0.071, "structure_is_from": "Alexandria"}, {"formula": "FeNi3", "space_group": "Pm-3m", "share_of_atoms": 0.286, "formation_energy_eV_per_atom": -0.13, "structure_is_from": "the Materials Project"}, {"formula": "Co3Ni", "space_group": "P6_3/mmc", "share_of_atoms": 0.143, "formation_energy_eV_per_atom": -0.021, "structure_is_from": "the Materials Project"}], "energy_above_that_mixture_meV_per_atom": 45}, "notes_on_the_results": {"notes": ["The formation energy is relative to ferromagnetic bcc Fe, ferromagnetic fcc Co (lower in r²SCAN than its usual form), ferromagnetic fcc Ni and fcc Ir."]}, "run_times": {"relaxation_and_ground_state": ["The learned potential PET-OMat, first guess at the structure, which DFT may not use (4 atoms): 13 s on 4 vCPUs (AMD EPYC).", "r²SCAN single point, 13 runs: from 9 s (4 atoms, 200 k-points, spin-polarised) to 31 s (8 atoms, 448 k-points, spin-polarised, light settings) on 4 vCPUs (AMD EPYC), summing to 4.0 min.", "r²SCAN single point, 5 runs (spin-polarised): from 9 s (8 atoms, 448 k-points, light settings) to 36 s (16 atoms, 504 k-points) on 16 vCPUs (AMD EPYC), summing to 85 s.", "r²SCAN relaxation, 2 runs (4 atoms, 700 k-points, spin-polarised): 26 s (5 steps) and 30 s (6 steps) on 4 vCPUs (AMD EPYC).", "r²SCAN relaxation, 3 runs (spin-polarised): from 17 s (8 atoms, 384 k-points, 6 steps) to 34 s (16 atoms, 192 k-points, 5 steps) on 16 vCPUs (AMD EPYC), summing to 78 s.", "r²SCAN single point (4 atoms, 896 k-points, spin-polarised, light settings): 36 s on 4 vCPUs (AMD EPYC).", "r²SCAN single point with band energies (4 atoms, 4,368 k-points, bands at 667 k-points, spin-polarised): 21 s on 16 vCPUs (AMD EPYC).", "r²SCAN single point with density of states (4 atoms, 2,662 k-points, spin-polarised): 17 s on 16 vCPUs (AMD EPYC).", "r²SCAN+SOC single point with density of states (4 atoms, 2,662 k-points): 35 s on 16 vCPUs (AMD EPYC).", "Together these used 86 vCPU-minutes."]}}